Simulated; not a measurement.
{"series": "Ru(cyclo[CH2CHCHCHCHCH])* → Ru* + cyclo[CH2CHCHCHCHCH]* on CsCl-type RuSi(110)", "what_changes": "the layer that covers the face", "about": "These values are gathered from the members' own records, and the series may have further members that aren't given here. A pair of members is compared in the methods that have both. The methods disagree on it if two put it in opposite orders, each by more than any stated margin, and it's otherwise too close to tell if one is within that margin. Signs are counted likewise. A percentage is null where the mean size is within the margin. Agreement between methods doesn't show that they're right.", "quantities": [{"quantity": "the top above the reactants, in eV", "methods_and_checks": ["Plane-wave PAW DFT. rev-vdW-DF2 made the structures and vibrations, from starts that learned potentials proposed, and r²SCAN+rVV10, optB88-vdW and RPBE are single points on those structures. optB88-vdW is close kin to rev-vdW-DF2, so their agreement shows little. RPBE has no dispersion, so it binds large fragments too weakly, to the slab and to each other. A star marks what is adsorbed. Energies are electronic, with no zero-point energy unless they say so. PET-MAD ran with D3 dispersion. A covered cell keeps its whole layer, and no barrier to getting through that is counted. Against 15 barriers of small molecules on Ru, Rh, Ir and NiAl, derived from measurements (three are those of functionals that match molecular beams, one of them RPBE), the mean absolute error was 0.41 eV (46% of the mean size) in rev-vdW-DF2, 0.50 (55%) in r²SCAN+rVV10, 0.35 (39%) in optB88-vdW and 0.16 (18%) in RPBE. On average rev-vdW-DF2 put the 7 from the gas 0.56 eV (77%) too low, the 5 splittings on the surface 0.29 eV (31%) too low and the 3 recombinations 0.28 eV (22%) too high. In rev-vdW-DF2, 29 differences between them of over 0.2 eV (0.87 on average) were 58% off, and 86% had the right sign. So rev-vdW-DF2 missed our pass mark (0.2 eV and 25%, with differences under 50% off and 85% right in sign). RPBE met it. Trends between faces are barely tested. No measured case had a halogen, a precursor or a large ligand, or was on Mo or a silicide. That check is of clean faces. Among spectators only two values were checked, water's binding among O on Ru and CO's barrier to burning among O on Rh (with 0.44 of a layer, against the measured 0.5), and the mean absolute error was 0.18 eV (20% of the mean size) in rev-vdW-DF2, 0.33 (37%) in r²SCAN+rVV10, 0.18 (21%) in optB88-vdW and 0.27 (30%) in RPBE. These are too few for a pass."], "members": [{"member": "none", "rev-vdW-DF2": 1.92, "r²SCAN+rVV10": 1.97, "optB88-vdW": 1.77, "RPBE": 2.35}, {"member": "Si*, 14 in the cell, or 14.4 a nm²", "note": "On the lowest proposed path DFT couldn't converge this step's saddle, so the barrier is only an estimate, which may be too high or too low.", "rev-vdW-DF2": 2.4, "r²SCAN+rVV10": 2.46, "optB88-vdW": 2.21, "RPBE": 2.09}], "agreement": {"margin": 0.05, "all methods but RPBE": {"on_each_member's_sign": {"agree": 2, "disagree": 0}, "on_each_pair's_order": {"agree": 1, "disagree": 0}}, "all methods": {"on_each_member's_sign": {"agree": 2, "disagree": 0}, "on_each_pair's_order": {"agree": 0, "disagree": 1}}, "r²SCAN+rVV10 against rev-vdW-DF2": {"on_each_member's_sign": {"agree": 2, "disagree": 0}, "on_each_pair's_order": {"agree": 1, "disagree": 0}, "mean_difference": 0.055, "mean_absolute_difference_as_percent_of_the_mean_size": 2.5, "mean_absolute_difference_in_changes_between_members_as_percent_of_their_mean_size": 2.1}, "optB88-vdW against rev-vdW-DF2": {"on_each_member's_sign": {"agree": 2, "disagree": 0}, "on_each_pair's_order": {"agree": 1, "disagree": 0}, "mean_difference": -0.17, "mean_absolute_difference_as_percent_of_the_mean_size": 7.9, "mean_absolute_difference_in_changes_between_members_as_percent_of_their_mean_size": 8.3}, "RPBE against rev-vdW-DF2": {"on_each_member's_sign": {"agree": 2, "disagree": 0}, "on_each_pair's_order": {"agree": 0, "disagree": 1}, "mean_difference": 0.06, "mean_absolute_difference_as_percent_of_the_mean_size": 17.1, "mean_absolute_difference_in_changes_between_members_as_percent_of_their_mean_size": 154.2}}}]}